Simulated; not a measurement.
{"formula": "Ca5ScAu6", "space_group": "Cmmm", "property": "electric field gradients and quadrupole couplings", "method": {"name": "r²SCAN", "program": "dft", "known_error": "These runs use's own PAW data, which differ from the ground state's."}, "notes": ["The gradients are for atoms at rest. Vzz is the tensor's principal value of largest size. A coupling is the size of eQVzz/h, for the isotope's tabulated quadrupole moment Q (Stone, IAEA, INDC(NDS)-0833, 2021). A site's number counts its element's sites in the structure's order.", "Spin–orbit coupling is left out, which can move the gradients at and beside Au. In our tests it moved some heavy elements' by next to nothing, and Bi's in Bi₂Se₃ by over half."], "caution": "Some of these results are doubtful; see the notes after them.", "structure": {"cell": {"a": 5.018, "b": 15.268, "c": 7.105}, "sites": [["Ca", "2a", 0, 0, 0], ["Ca", "4i", 0, 0.333, 0], ["Ca", "4j", 0, 0.3302, 0.5], ["Sc", "2d", 0, 0, 0.5], ["Au", "4l", 0, 0.5, 0.2799], ["Au", "8n", 0, 0.1548, 0.2612]], "relaxed_in": "r²SCAN", "starting_structure": "a calculated one from the Alexandria database"}, "values": {"sites": {"Ca1": {"Vzz_1e21_V_per_m2": -1.58, "asymmetry": 0.62, "isotope": "43Ca", "quadrupole_coupling_size_MHz": 1.56, "highest_NQR_line_MHz": 0.321}, "Ca2": {"Vzz_1e21_V_per_m2": -0.41, "asymmetry": 0.51, "isotope": "43Ca", "quadrupole_coupling_size_MHz": 0.408, "highest_NQR_line_MHz": 0.085}, "Ca3": {"Vzz_1e21_V_per_m2": 0.8, "asymmetry": 0.05, "isotope": "43Ca", "quadrupole_coupling_size_MHz": 0.786, "highest_NQR_line_MHz": 0.168}, "Sc": {"Vzz_1e21_V_per_m2": null}, "Au1": {"Vzz_1e21_V_per_m2": -6.56, "asymmetry": 0.92, "Vzz_axis": "along a", "isotope": "197Au", "quadrupole_coupling_size_MHz": 86.7, "highest_NQR_line_MHz": 49.1}, "Au2": {"Vzz_1e21_V_per_m2": -7.17, "asymmetry": 0.13, "Vzz_axis": "towards a neighbouring Sc", "isotope": "197Au", "quadrupole_coupling_size_MHz": 94.8, "highest_NQR_line_MHz": 47.5}}}, "ground_state": {"method": "r²SCAN", "program": "dft", "energy_above_hull_meV_per_atom": 43, "magnetic_order": "none"}, "notes_on_the_results": {"notes": ["In 10²¹ V/m², Vzz comes out as +0.03 (asymmetry 0.41) at Sc. That isn't given as a value, since it changes much with the k-points.", "At Au1, a coarser mesh of k-points changes the gradient by 20%.", "At Au2, a coarser mesh of k-points changes the gradient by 15%.", "By Löwdin's projections in the DFT code, Au1's d orbitals hold 9.68 electrons, and dxy + dx²−y² − (dxz + dyz)/2 − dz² is +0.02, with z along the axis of Vzz; Au2's d orbitals hold 9.68 electrons, and dxy + dx²−y² − (dxz + dyz)/2 − dz² is +0.01, with z along the axis of Vzz. These counts move charge from anions to cations, so they compare only between sites with like neighbours, and to about 0.03 electron. A positive imbalance makes Vzz more positive, but uneven p orbitals, which aren't counted, often outweigh it.", "The gradient at Au1 and Au2 is less sure than the known error says. Those of linear gold(I) were 11 to 38% too small, and those of square-planar gold(III) up to 1.9 mm/s off, most of all where the measured one is near zero.", "At Ca1, Ca2 and Ca3, a coarser mesh of k-points may change the gradient by up to a quarter, or by 0.04 × 10²¹ V/m² where it is small.", "Where the asymmetry is near 1, Vzz's sign and axis say little."]}, "run_times": {"this_property": ["r²SCAN single point with electric field gradients (12 atoms, 648 k-points): 2.7 min on 4 vCPUs (Intel Xeon).", "r²SCAN single point with electric field gradients on a coarser k-mesh as a check (12 atoms, 320 k-points): 45 s on 4 vCPUs (Intel Xeon).", "r²SCAN single point (12 atoms, 320 k-points): 22 s on 16 vCPUs (Intel Xeon).", "Together these used 20 vCPU-minutes."]}}